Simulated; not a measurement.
{"formula": "Ba2MgGa2P4", "space_group": "C2/m", "property": "electric field gradients and quadrupole couplings", "method": {"name": "r²SCAN", "program": "dft", "known_error": "In our tests on 74 crystals, 83 quadrupole couplings of various elements lay typically 10% from the measured ones, and within 25% four times in five, though small ones can be far off."}, "notes": ["The gradients are for atoms at rest. Vzz is the tensor's principal value of largest size. A coupling is the size of eQVzz/h, for the isotope's tabulated quadrupole moment Q (Stone, IAEA, INDC(NDS)-0833, 2021). A site's number counts its element's sites in the structure's order."], "caution": "Some of these results are doubtful; see the notes after them.", "values": {"sites": {"Ba": {"Vzz_1e21_V_per_m2": -4.48, "asymmetry": 0.8, "isotope": "137Ba", "quadrupole_coupling_size_MHz": 25.5, "highest_NQR_line_MHz": 14.1}, "Mg": {"Vzz_1e21_V_per_m2": 3.0, "asymmetry": 0.03, "isotope": "25Mg", "quadrupole_coupling_size_MHz": 14.4, "highest_NQR_line_MHz": 4.33}, "Ga": {"Vzz_1e21_V_per_m2": -5.92, "asymmetry": 0.9, "Vzz_axis": "towards a neighbouring P", "isotope": "69Ga", "quadrupole_coupling_size_MHz": 24.5, "highest_NQR_line_MHz": 13.8}, "P1": {"Vzz_1e21_V_per_m2": 2.55, "asymmetry": 0.51}, "P2": {"Vzz_1e21_V_per_m2": 6.13, "asymmetry": 0.04}}}, "structure": {"cell": {"a": 15.57, "b": 3.944, "c": 7.37, "beta": 108.85}, "sites": [["Ba", "4i", 0.1223, 0, 0.5443], ["Mg", "2a", 0, 0, 0], ["Ga", "4i", 0.3335, 0, 0.0152], ["P", "4i", 0.214, 0, 0.1839], ["P", "4i", 0.4794, 0, 0.2307]], "relaxed_in": "r²SCAN", "starting_structure": "a calculated one from the Alexandria database"}, "ground_state": {"method": "r²SCAN", "program": "dft", "energy_above_hull_meV_per_atom": 72, "magnetic_order": "none"}, "notes_on_the_results": {"notes": ["By Löwdin's projections, Ga's p orbital along the axis of Vzz holds 0.67 electrons, and the two across it 0.62 each on average. These counts move charge from anions to cations, so they compare only between sites with like neighbours, and to about 0.03 electron. In our tests an imbalance of under 0.2 electron followed the gradient poorly.", "Where the asymmetry is near 1, Vzz's sign and axis say little.", "The remaining notes are on the crystal's structure and ground state.", "At its size, the gap in r²SCAN is typically 20 to 40% too narrow, by our tests, and can be under half the real one."]}, "run_times": {"this_property": ["r²SCAN single point with electric field gradients (9 atoms, 200 k-points): 14 s on 4 vCPUs (AMD EPYC).", "r²SCAN single point (9 atoms, 200 k-points): 18 s on 4 vCPUs (AMD EPYC).", "Together these used 2.1 vCPU-minutes."]}}